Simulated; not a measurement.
{"formula": "Cu2GaAlSe4", "space_group": "I-42m", "property": "point defect", "of": {"defect": "Si on Ga's site"}, "method": {"name": "HSE06 supercell at one k-point, with the atoms held where r²SCAN left them after a search in PBEsol, and corrected for its size", "program": "VASP 6.6.1, with our DFT code for the band gap and the permittivities, and pydefect 0.10.1 for the correction"}, "notes": ["Charges from +1 to −1 were calculated, in a supercell of 48 atoms whose images lie 10.4 Å apart. There, at one mean-value k-point, away from Γ, VASP relaxed eleven defect structures with PBEsol, and then, with r²SCAN, the best at each charge that the defect held. A relaxation stops, often at its first step in the second functional, once it is predicted to gain under 4 meV more in the first or 8 meV in the second, and that gain is counted. One that runs out of steps may have up to 50 meV left. The size correction (after Kumagai and Oba) uses a static permittivity of 9.9 to 10.7 by axis.", "Only the nearest neighbours are listed, so longer bonds may be left out.", "A shallow level's depth isn't the hybrid's own, since the model takes its mass and permittivity from the study in r²SCAN.", "The remaining notes are on the crystal's structure and ground state.", "r²SCAN puts Cu's and Ag's filled d levels too high, so such a compound's gap is typically 0.6 to 1.1 eV too narrow, and can close."], "structure": {"cell": {"a": 5.542, "c": 11.294}, "sites": [["Cu", "4d", 0, 0.5, 0.25], ["Ga", "2a", 0, 0, 0], ["Al", "2b", 0, 0, 0.5], ["Se", "8i", 0.2481, 0.2481, 0.3728]], "relaxed_in": "r²SCAN", "starting_structure": "a calculated one from the Alexandria database"}, "values": {"host_band_gap_eV": 1.37, "stable_charges": [1, 0], "transition_levels": [{"charges": "+1/0", "above_valence_band_eV": 1.35, "below_conduction_band_eV": 0.02, "kind": "shallow donor"}]}, "ground_state": {"method": "r²SCAN", "program": "our DFT code", "energy_above_hull_meV_per_atom": 13, "magnetic_order": "none"}, "notes_on_the_results": {"notes": ["VASP then ran HSE06 on three of the defect's structures and on the perfect cell, with the atoms held. Those are the states that were stable in r²SCAN or might become so, and the hybrid hasn't tested any other charge. The valence-band top is the perfect cell's highest level, moved by r²SCAN's step from its k-point to the true top, and the gap of 1.4 eV is HSE06's by our DFT code.", "As the Fermi level rises through the gap, the defect's charge goes from +1 to 0. (+1/0) is shallow: no deeper state of its electron was found, and a hydrogen-like model with a calculated band mass of 0.14 free-electron masses binds it by roughly 0.018 eV. No negative state was found to be stable in the gap (though the crossing (+1/−1) lies only 0.14 eV inside the conduction band).", "Counting from the valence-band top, the study from r²SCAN's energies, in the same gap, has (+1/0) shallow, about 0.018 eV from the conduction-band bottom by a hydrogen-like model.", "At a charge of +1, it has 4 Se at 2.34 Å, where Ga had 4 Se at 2.44 Å.", "The remaining notes are on the crystal's structure and ground state.", "Another structure of this formula, one from the Materials Project in space group I-4, lies 12 meV per atom below the crystal."], "on_the_method": {"known_error": "Twenty donors' levels were 0.13 eV from measured ones on average, but the eight deeper than 0.1 eV were 0.3 off and the worst 1.2."}}, "run_times": {"this_property": ["Our DFT code, r²SCAN single point (8 atoms, 75 k-points): 7 s on 4 vCPUs (AMD EPYC).", "Our DFT code, HSE06 single point with band energies (8 atoms, 5×5×5 k-mesh, bands at 1 k-point): 75 s on 16 vCPUs (AMD EPYC).", "Our DFT code, r²SCAN single point with band energies (8 atoms, 147 k-points, bands at 4 k-points): 8 s on 4 vCPUs (AMD EPYC).", "Our DFT code, r²SCAN DFPT Γ-point phonons, permittivity and Born charges with their ground state (8 atoms, 245 k-points, further k-points of its own for the field's response): 2.5 min on 16 vCPUs (Intel Xeon).", "pydefect, finite-size charge corrections, 13 runs: 2 s each on 4 vCPUs, summing to 26 s.", "Its runs, timed or not, include those on the perfect crystal, and the semilocal search for the defect's structures."]}}